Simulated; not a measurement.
{"formula": "Bi3SeS3", "space_group": "P2_1/m", "property": "Seebeck coefficient against doping and temperature", "of": {"carriers": "holes"}, "method": {"name": "Boltzmann equation at a constant relaxation time, on HSE06's bands with spin–orbit coupling, as our own script fitted them to its levels and r²SCAN's", "program": "The DFT code and BoltzTraP2 26.3.1", "known_error": "In our tests on five undoped semimetals at 300 K, it had the wrong sign in two, and missed the measured coefficients by 8 to 79 μV/K, while it gave another, Fe₂VAl, a false gap of about 1 eV. In later tests with the DFT code on ScAs and WSi₂, whose bands overlap by over 1 eV, it had the right signs, and missed their small coefficients by up to 7 μV/K. Our only test on a doped crystal whose bands overlap by over 0.1 eV in r²SCAN was Cu₃SbSe₄, which is really a semiconductor, and there it missed measured coefficients by up to 370 μV/K. Our checks add no k-points between the lines that a note describes, so a value can occasionally be off by several times what they show, above all where many bands cross near an edge, as in a supercell."}, "notes": ["Each mass is that of one parabolic band with as many holes and the same conductivity or Seebeck coefficient. Those are of the holes alone, and count the undoped crystal's own among them. The Seebeck mass is null where no such band was found.", "The values without an axis are for grains of all orientations side by side. In so low a symmetry the axes are the conductivity's principal ones, which are found anew at each doping and temperature.", "While one sign of carrier conducts, the coefficient depends on how the relaxation time changes with energy, and not on its length. The second set of values has scattering in proportion to the density of states, which in doped crystals missed measurements by more, nearly always falling short, and sometimes had the wrong sign. Among undoped semimetals it had the measured sign in CoSi, NbP, NbAs, TaAs and ScAs, but on r²SCAN's bands not in Fe₂VAl.", "Doping only moves the Fermi level in the static crystal's bands, which is crude at 10²¹ per cm³. Phonon drag and polarons are left out, and whether the crystal can be so doped or so heated isn't calculated."], "caution": "Some of these results are doubtful; see the notes after them.", "values": {"net_doping_per_cm3": [1e+18, 1e+19, 1e+20, 1e+21], "seebeck_coefficient_microvolt_per_K": {"300 K": [-2, -2, -2, -8], "600 K": [-5, -5, -6, -15], "900 K": [-10, -10, -11, -21]}, "seebeck_coefficient_with_scattering_by_density_of_states_microvolt_per_K": {"300 K": [-3, -3, -4, 0], "600 K": [2, 2, 1, 1], "900 K": [8, 8, 7, 4]}, "seebeck_coefficient_by_axis_microvolt_per_K": {"best conducting": {"300 K": [0, 0, -1, -6], "600 K": [-2, -2, -3, -11], "900 K": [-6, -6, -7, -15]}, "second": {"300 K": [-2, -2, -3, -8], "600 K": [-5, -6, -6, -15], "900 K": [-10, -10, -11, -21]}, "third": {"300 K": [null, null, null, -36], "600 K": [null, null, null, null], "900 K": [null, null, null, null]}}, "conductivity_over_relaxation_time_1e18_per_ohm_m_s": {"300 K": [240, 240, 240, 220], "600 K": [240, 240, 240, 220], "900 K": [230, 230, 230, 210]}, "conductivity_over_relaxation_time_by_axis_1e18_per_ohm_m_s": {"best conducting": {"300 K": [410, 410, 410, 390], "600 K": [400, 400, 400, 380], "900 K": [400, 400, 390, 370]}, "second": {"300 K": [260, 260, 260, 240], "600 K": [260, 260, 250, 240], "900 K": [250, 250, 250, 230]}, "third": {"300 K": [null, null, null, 40], "600 K": [null, null, null, null], "900 K": [null, null, null, null]}}, "undoped_seebeck_coefficient_microvolt_per_K": {"300 K": -2, "600 K": -5, "900 K": -10}, "undoped_seebeck_coefficient_with_scattering_by_density_of_states_microvolt_per_K": {"300 K": -3, "600 K": 2, "900 K": 8}, "undoped_seebeck_coefficient_by_axis_microvolt_per_K": {"best conducting": {"300 K": 0, "600 K": -2, "900 K": -6}, "second": {"300 K": -2, "600 K": -5, "900 K": -10}, "third": {"300 K": null, "600 K": null, "900 K": null}}, "undoped_conductivity_over_relaxation_time_1e18_per_ohm_m_s": {"300 K": 240, "600 K": 240, "900 K": 230}, "undoped_conductivity_over_relaxation_time_by_axis_1e18_per_ohm_m_s": {"best conducting": {"300 K": 410, "600 K": 400, "900 K": 400}, "second": {"300 K": 260, "600 K": 260, "900 K": 250}, "third": {"300 K": null, "600 K": null, "900 K": null}}, "undoped_carriers_of_each_sign_per_cm3": {"300 K": 1.6e+21, "600 K": 1.6e+21, "900 K": 1.7e+21}, "fermi_level_below_the_valence_band_top_eV": {"300 K": [0.9, 0.9, 0.91, 1.01], "600 K": [0.9, 0.9, 0.91, 1.01], "900 K": [0.9, 0.9, 0.91, 1.02]}, "conductivity_mass_in_electron_masses": {"300 K": [0.35, 0.35, 0.37, 0.52], "600 K": [0.37, 0.37, 0.39, 0.54], "900 K": [0.41, 0.41, 0.42, 0.57]}, "seebeck_mass_in_electron_masses": {"300 K": [null, null, null, null], "600 K": [0.15, 0.14, null, null], "900 K": [0.13, 0.13, 0.098, null]}, "overlap_of_these_bands_eV": 2.13}, "structure": {"cell": {"a": 8.922, "b": 3.893, "c": 11.351, "beta": 89.04}, "sites": [["Bi", "2e", 0.114, 0.25, 0.1417], ["Bi", "2e", 0.6402, 0.25, 0.1425], ["Bi", "2e", 0.6557, 0.25, 0.6092], ["Se", "2e", 0.6222, 0.25, 0.8742], ["S", "2e", 0.1235, 0.25, 0.8714], ["S", "2e", 0.1296, 0.25, 0.3771], ["S", "2e", 0.5877, 0.25, 0.3742]], "relaxed_in": "r²SCAN+rVV10", "starting_structure": "a calculated one from the Alexandria database"}, "ground_state": {"method": "r²SCAN+rVV10", "program": "dft", "energy_above_hull_meV_per_atom": 123, "magnetic_order": "none"}, "notes_on_the_results": {"notes": ["The bands are r²SCAN's, corrected by a fit to HSE06's own levels at 50 k-points. Near the edges the fit misses a point that is left out of it by about 5 meV, on average.", "The bands have an overlap of 2.13 eV, against an overlap of 1.89 eV in r²SCAN with spin–orbit coupling. A narrow gap or an overlap can change much with the method, and these results with it. HSE06 was made self-consistent on a thin k-mesh, which can widen a narrow gap by about 0.05 eV.", "Within 0.3 eV of their top, the valence bands have maxima at the zone-boundary point k = (0.5, 0.5, 0.5) (one valley) and at a point near k = (0, 0.16, 0.5) (2 valleys, 0.23 eV lower). Here k is in the reciprocal axes of the conventional cell. Valleys with a barrier of under 15 meV between them count as one. Where two bands cross, the interpolation can make the crossing look like a valley.", "The sums count the calculated bands' states within 1.2 eV of the band edges, with BoltzTraP2's limit on the Fermi function's argument (fd._FD_XMAX) set to 60. For the second set, our script finds the mean squared velocity at each energy in bins of 0.005 meV, on up to eight randomly shifted k-meshes.", "BoltzTraP2 interpolated the bands from 1,815 k-points that symmetry leaves distinct, and misses further points in and around the overlap by about 4 meV. The crystal's lattice planes lie up to 11.3 Å apart, so each k-point near a band edge was put on a line of 12 across the zone, at right angles to those planes. As a check, the sums were repeated with lines of half as many, and with a Fourier series that is smoother from one line to the next, and on a coarser mesh of the interpolated bands, each time with other random shifts. That changes the given tables of Seebeck coefficients and conductivities by 5% or less, with a coefficient's size taken as at least 86 μV/K and at most 500. Any that it changes by over 5%, or doesn't give, is null, as is an axis's coefficient wherever its conductivity is. So is any mass or power factor that rests on one, or itself changes by over 10%, or whose best doping isn't settled.", "If the real crystal has a gap, even HSE06 may leave it too narrow or closed, since the structure was relaxed without one, which can move the bonds that set it.", "The undoped crystal's own electrons and holes change the coefficient by 10 μV/K or more up to 10²¹ per cm³ at 300 K, up to 10²¹ at 600 K and up to 10²¹ at 900 K, and the second set's often at heavier doping and lower temperature too. Those values, of which some even have their sign reversed, hang on the overlap, and on giving electrons and holes the same relaxation time.", "The undoped values hang on the overlap, and the coefficient above all on the assumption that electrons and holes have the same relaxation time. At 600 and 900 K the two sets disagree even in its sign, so the bands alone don't settle it.", "No doping that was calculated gives the coefficient the carriers' own sign, so they have no power factor.", "The remaining notes are on the crystal's structure and ground state.", "Started from a learned potential's guess instead, DFT relaxes the crystal into another form, with space group P2_1/m and 26.60 Å³ per atom, which is 33 meV per atom lower, and which the energy above the hull doesn't count.", "Spin–orbit coupling takes the ground state's density of states at the Fermi level from 0.27 to 0.33 per eV per atom."]}, "run_times": {"this_property": ["r²SCAN single point (14 atoms, 24 k-points): 12 s on 4 vCPUs (AMD EPYC).", "r²SCAN single point (14 atoms, 216 k-points): 14 s on 16 vCPUs (AMD EPYC).", "r²SCAN single point with band energies (14 atoms, 120 k-points, bands at 180 k-points): 22 s on 16 vCPUs (AMD EPYC).", "r²SCAN+SOC single point with band energies, 13 runs (14 atoms, 144 k-points): from 36 s (bands at 8 k-points) to 2.1 min (bands at 85 k-points) on 16 vCPUs (AMD EPYC), summing to 18 min.", "Gaussian-process model of a hybrid's correction to the bands, 4 runs: 1 to 2 s each on 4 vCPUs (AMD EPYC), summing to 6 s.", "HSE06+SOC single point with band energies, 4 runs (14 atoms, 12 k-points, light settings): from 1.8 min (bands at 9 k-points) to 2.0 min (bands at 12 k-points) on 32 vCPUs (AMD EPYC), summing to 7.7 min.", "r²SCAN+SOC single point with band energies, 12 runs (14 atoms, 144 k-points): from 83 s to 12 min (both of those: bands at 84 k-points) on 16 vCPUs (Intel Xeon), summing to 48 min.", "BoltzTraP2, band interpolation and Boltzmann transport, 4 runs (14 atoms, 19 bands): from 56 s to 2.4 min (both of those: 1,815 irreducible k-points) on 4 vCPUs, summing to 6.9 min.", "BoltzTraP2, band interpolation and search for valleys (14 atoms, 19 bands, 811 irreducible k-points): 27 s on 4 vCPUs (Intel Xeon).", "Together these used 22 vCPU-hours."]}}